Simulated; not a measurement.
{"material": "amorphous SiO₂/largely crystalline HfO₂ with an oxide layer of 50% Ga and 50% Y", "family": "dipole layers between amorphous silica and largely crystalline hafnia", "design": {"dopant": "Ga", "codopant": "Y", "share": 50}, "added_cations_1e14_per_cm2": {"Ga": 3.63, "Y": 3.63}, "method": "Learned potentials made this structure. NEP89 quenched the two films, and PET-MAD relaxed them, and then, with every mass set to 25 u, melted the middle of the stack at 5000 K, held it at 3200 K for 4.5 ps, cooled it to 1400 K in 9 ps and then to 100 K, and relaxed it. r²SCAN at 500 eV (PAW, Γ point, dipole correction) then relaxed it for up to 12 steps, towards 0.12 eV/Å. Atoms tagged 0 stayed where the potentials put them, and those tagged 2 moved as one body. The undoped stacks' and crystalline oxides' values were calculated beforehand in the DFT code, with the same PAW files. A threshold shift is the vacuum step of a blank, which is the same stack with a layer of HfO₂, less this stack's.", "check_against_measurements": "This method missed its check: for six elements, differences between mean shifts were 0.32 V off, where 0.25 was allowed and predicting no change gives 0.44. That supports a large change's direction, and not its size. The other quantities are unchecked. No measured shift was compared for Ga. Measured with Y alone, in other stacks: −0.14 V for 0.1 nm of its oxide, and −0.22 V for 0.7 nm (Zheng et al., IEEE Transactions on Electron Devices, 2022).", "limits": "There is no silicon channel, gate metal or fixed charge, and the layer was put at the interface by hand. The potentials have no explicit long-range electrostatics. PET-MAD's energies favour large dipoles more than r²SCAN's do, so it probably exaggerates differences between layers. The slab's free faces can set its gap. The melt's height is fixed by an assumed volume for each oxide, which the added thickness mostly repeats.", "note": "This is one small glass. Its step scatters from glass to glass by 0.6 to 1.2 V, depending on the layer, so only the mean of many is a prediction. A state's shares are as the DFT code divides it among the atoms, and another division would give other shares.", "zero_of_the_shifts": "The blank only adds HfO₂ to HfO₂, which should shift nothing, yet its vacuum step lies 0.26 ± 0.05 V from that of the stack with no layer, for an unknown cause. So the zero of these shifts is unsure by about that much, and those from the blank were mostly more negative than the measured ones. This layer's mean shift is negative from the blank and positive from the stack with no layer, so the calculation doesn't show which way it moves a threshold.", "threshold_shift_of_all_cells_V": {"mean": -0.249, "standard_error": 0.071, "cells": 126, "mean_from_the_stack_with_no_layer": 0.009}, "r2SCAN": {"vacuum_step_hafnia_less_silica_eV": -1.349, "slab_gap_eV": 4.465, "highest_filled_state_shares": {"Si": 0.0, "O": 0.95, "Hf": 0.04, "Y": 0.0, "Ga": 0.0}, "lowest_empty_state_shares": {"Si": 0.0, "O": 0.39, "Hf": 0.54, "Y": 0.06, "Ga": 0.01}, "threshold_shift_V": -0.503, "largest_force_left_eV_per_angstrom": 0.081, "dopants": {"Ga": {"effective_coordination_number": 4.08, "oxygen_bond_angstrom": 1.847, "share_of_its_oxygens_on_Si": 0.33, "share_of_its_oxygens_on_Hf": 0.53}, "Y": {"effective_coordination_number": 4.86, "oxygen_bond_angstrom": 2.228, "share_of_its_oxygens_on_Si": 0.28, "share_of_its_oxygens_on_Hf": 0.61}}, "Si_O_Si_bridges": 43, "oxygens_on_one_Si": 10, "O_O_bonds": 0}, "structure_from_the_learned_potentials": {"cell_angstrom": [10.5, 10.5, 29.0], "elements": "Si Si Si O O O O O Si O O O O O O O O O Si O Si O O O Si O O O O O Si O Si O O Si Si O Si Si Si O O O Si O O O Si O O Si O Si Si O O O O O O O O Si O O O Si Si O Si Si Hf O O Hf Hf O Hf O O O O O O Hf O Hf O Hf Hf O O Hf Hf O O O O Hf O O Hf O O O O Hf Hf Hf O Hf O O O O O Hf O O O O O Hf O Hf Hf O Hf O O O Hf O Hf O O O O O Hf O O O O Y O Ga Y O O Ga O O O Y Ga O Y O O O O Ga", "tags": "10100011001001011011010010101011010110001111011001101101000110010101100012212221222112122222121212221112112111221111212111212122111122222121112111111111111111111111", "positions_angstrom": [[5.177, 9.386, 11.023], [5.356, 6.507, 6.071], [5.488, 1.636, 9.445], [4.18, 5.397, 5.91], [1.628, 4.806, 5.838], [1.114, 8.47, 8.005], [4.898, 2.718, 10.492], [3.569, 1.153, 12.59], [8.049, 5.33, 6.283], [6.78, 2.412, 8.736], [9.588, 0.977, 13.485], [6.089, 2.103, 6.219], [2.906, 4.525, 8.134], [3.555, 9.519, 11.162], [0.042, 10.028, 6.206], [8.486, 3.027, 12.154], [6.401, 4.126, 16.393], [6.75, 5.894, 5.478], [2.986, 5.583, 9.352], [5.81, 8.968, 12.483], [1.043, 8.726, 6.413], [5.459, 8.148, 9.985], [2.514, 9.02, 5.854], [9.442, 9.755, 8.539], [0.689, 1.717, 9.721], [4.476, 9.098, 7.757], [1.05, 7.436, 12.58], [7.927, 3.803, 6.791], [1.427, 10.112, 12.74], [8.487, 1.21, 6.988], [7.225, 3.753, 12.924], [1.952, 0.967, 10.405], [0.017, 8.71, 9.163], [8.055, 4.607, 14.059], [3.513, 2.834, 6.197], [2.614, 0.223, 11.718], [8.978, 1.51, 11.966], [0.571, 7.324, 5.752], [4.574, 1.642, 6.57], [4.758, 7.742, 8.591], [5.333, 8.111, 13.836], [9.894, 1.377, 10.672], [5.72, 0.254, 10.276], [5.067, 9.188, 15.106], [0.358, 5.767, 6.192], [0.935, 3.288, 9.874], [0.586, 9.142, 10.588], [5.62, 6.753, 7.654], [9.351, 6.058, 8.717], [1.648, 5.681, 10.273], [9.456, 4.994, 9.961], [4.083, 9.208, 6.176], [4.21, 5.244, 10.37], [0.42, 4.623, 10.628], [9.804, 0.37, 7.41], [9.589, 7.439, 9.471], [4.896, 7.964, 5.452], [0.142, 5.61, 7.812], [4.504, 1.344, 8.175], [7.832, 0.364, 12.03], [0.472, 4.553, 12.231], [0.369, 1.413, 8.115], [4.37, 0.25, 5.753], [4.8, 4.084, 11.339], [9.456, 5.36, 5.456], [9.487, 8.956, 12.799], [3.315, 7.041, 8.758], [0.495, 8.836, 12.194], [8.512, 10.113, 13.336], [8.207, 6.273, 7.603], [3.06, 4.377, 6.511], [7.349, 2.369, 7.2], [7.431, 5.843, 15.614], [9.813, 5.331, 23.492], [6.316, 8.137, 23.547], [8.23, 10.335, 19.399], [1.066, 9.289, 23.116], [9.815, 0.08, 23.493], [8.063, 4.038, 23.121], [0.846, 3.63, 18.735], [1.065, 7.819, 21.726], [1.063, 5.294, 21.534], [2.813, 5.331, 23.488], [9.886, 1.186, 19.894], [7.597, 6.468, 17.674], [2.815, 1.455, 22.018], [1.069, 1.045, 17.81], [8.066, 9.288, 23.121], [6.311, 2.888, 23.548], [6.314, 1.452, 22.023], [1.064, 4.039, 23.116], [8.062, 2.567, 21.734], [6.18, 4.155, 19.256], [2.815, 6.705, 22.018], [7.866, 5.323, 19.392], [4.573, 0.044, 21.535], [3.818, 2.891, 15.306], [2.815, 8.141, 23.543], [4.57, 5.295, 21.536], [4.565, 4.038, 23.118], [2.669, 6.447, 19.934], [4.623, 7.267, 17.678], [1.021, 5.539, 19.287], [8.065, 7.818, 21.732], [8.222, 1.203, 17.958], [2.892, 9.512, 18.579], [8.063, 5.291, 21.538], [4.636, 0.312, 19.344], [6.639, 2.586, 18.059], [9.669, 8.123, 16.936], [4.567, 7.819, 21.73], [9.812, 1.452, 22.02], [2.511, 7.668, 15.851], [6.264, 2.675, 13.606], [2.816, 4.886, 17.638], [6.332, 6.672, 19.882], [8.064, 0.042, 21.538], [3.505, 9.12, 16.594], [6.314, 5.329, 23.495], [6.425, 1.364, 19.815], [6.386, 1.461, 16.238], [1.373, 2.318, 13.956], [1.063, 0.044, 21.534], [0.757, 0.72, 15.156], [9.818, 8.14, 23.544], [1.224, 10.361, 19.384], [4.568, 9.289, 23.118], [1.062, 2.568, 21.726], [9.958, 2.332, 18.076], [6.438, 9.366, 19.745], [10.396, 9.536, 15.828], [8.516, 3.761, 18.288], [6.316, 6.702, 22.022], [4.565, 2.569, 21.728], [9.814, 6.703, 22.019], [6.315, 0.079, 23.496], [2.816, 0.081, 23.486], [4.576, 2.04, 18.167], [2.812, 2.891, 23.542], [4.083, 7.224, 13.429], [6.297, 8.026, 18.292], [10.335, 2.377, 16.038], [9.815, 2.89, 23.545], [9.708, 6.207, 19.877], [7.69, 9.817, 14.62], [10.381, 3.924, 14.228], [9.191, 6.703, 15.616], [6.557, 10.147, 16.016], [4.44, 5.541, 19.095], [5.273, 9.857, 17.557], [7.776, 9.107, 17.285], [1.971, 6.063, 16.43], [1.508, 5.138, 14.909], [6.435, 7.104, 14.547], [2.809, 1.158, 19.942], [2.435, 5.99, 13.024], [5.642, 2.829, 15.283], [0.603, 6.671, 17.622], [2.713, 2.622, 17.301], [2.566, 0.288, 15.83], [9.951, 9.225, 18.893], [3.696, 4.023, 12.555], [6.277, 4.557, 11.874], [3.153, 2.565, 13.611]]}, "structure_after_r2SCAN": {"cell_angstrom": [10.5, 10.5, 29.0], "elements": "Si Si Si O O O O O Si O O O O O O O O O Si O Si O O O Si O O O O O Si O Si O O Si Si O Si Si Si O O O Si O O O Si O O Si O Si Si O O O O O O O O Si O O O Si Si O Si Si Hf O O Hf Hf O Hf O O O O O O Hf O Hf O Hf Hf O O Hf Hf O O O O Hf O O Hf O O O O Hf Hf Hf O Hf O O O O O Hf O O O O O Hf O Hf Hf O Hf O O O Hf O Hf O O O O O Hf O O O O Y O Ga Y O O Ga O O O Y Ga O Y O O O O Ga", "tags": "10100011001001011011010010101011010110001111011001101101000110010101100012212221222112122222121212221112112111221111212111212122111122222121112111111111111111111111", "positions_angstrom": [[5.176, 9.419, 10.939], [5.356, 6.507, 6.071], [5.483, 1.655, 9.424], [4.18, 5.397, 5.91], [1.628, 4.806, 5.838], [1.114, 8.47, 8.005], [4.863, 2.726, 10.453], [3.526, 1.166, 12.551], [8.049, 5.33, 6.283], [6.78, 2.412, 8.736], [9.527, 0.994, 13.368], [6.089, 2.103, 6.219], [2.906, 4.525, 8.134], [3.558, 9.532, 11.109], [0.042, 10.028, 6.206], [8.465, 3.069, 11.976], [6.235, 4.299, 16.103], [6.75, 5.894, 5.478], [2.963, 5.595, 9.325], [5.867, 9.054, 12.367], [1.043, 8.726, 6.413], [5.477, 8.146, 9.963], [2.514, 9.02, 5.854], [9.442, 9.755, 8.539], [0.723, 1.734, 9.687], [4.476, 9.098, 7.757], [0.979, 7.449, 12.567], [7.927, 3.803, 6.791], [1.402, 10.127, 12.678], [8.487, 1.21, 6.988], [7.206, 3.802, 12.719], [1.982, 0.978, 10.348], [0.017, 8.71, 9.163], [7.989, 4.69, 13.841], [3.513, 2.834, 6.197], [2.598, 0.219, 11.669], [8.962, 1.551, 11.856], [0.571, 7.324, 5.752], [4.574, 1.642, 6.57], [4.758, 7.742, 8.591], [5.304, 8.182, 13.647], [9.931, 1.392, 10.617], [5.73, 0.27, 10.214], [4.97, 9.289, 14.857], [0.358, 5.767, 6.192], [0.973, 3.307, 9.821], [0.619, 9.149, 10.558], [5.62, 6.753, 7.654], [9.351, 6.058, 8.717], [1.618, 5.718, 10.226], [9.436, 4.97, 9.929], [4.083, 9.208, 6.176], [4.181, 5.27, 10.33], [0.416, 4.627, 10.56], [9.804, 0.37, 7.41], [9.597, 7.433, 9.477], [4.896, 7.964, 5.452], [0.142, 5.61, 7.812], [4.504, 1.344, 8.175], [7.811, 0.413, 11.867], [0.474, 4.573, 12.149], [0.369, 1.413, 8.115], [4.37, 0.25, 5.753], [4.772, 4.102, 11.27], [9.456, 5.36, 5.456], [9.424, 8.977, 12.673], [3.315, 7.041, 8.758], [0.464, 8.857, 12.158], [8.453, 10.146, 13.175], [8.207, 6.273, 7.603], [3.06, 4.377, 6.511], [7.349, 2.369, 7.2], [7.376, 5.92, 15.378], [9.661, 5.552, 23.118], [6.164, 8.359, 23.173], [8.076, 10.51, 19.036], [0.915, 9.51, 22.742], [9.663, 0.302, 23.119], [7.912, 4.26, 22.747], [0.707, 3.822, 18.409], [0.913, 8.04, 21.352], [0.911, 5.516, 21.16], [2.662, 5.552, 23.113], [9.766, 1.381, 19.528], [7.513, 6.726, 17.355], [2.663, 1.677, 21.643], [0.848, 1.22, 17.354], [7.915, 9.509, 22.746], [6.16, 3.11, 23.174], [6.162, 1.673, 21.649], [0.912, 4.26, 22.742], [7.91, 2.789, 21.36], [6.066, 4.364, 18.95], [2.664, 6.926, 21.644], [7.737, 5.544, 19.052], [4.421, 0.266, 21.161], [3.708, 3.027, 15.12], [2.664, 8.362, 23.169], [4.418, 5.517, 21.162], [4.413, 4.26, 22.744], [2.539, 6.68, 19.586], [4.465, 7.459, 17.368], [0.911, 5.734, 18.965], [7.914, 8.039, 21.358], [8.067, 1.426, 17.658], [2.722, 9.712, 18.244], [7.912, 5.513, 21.163], [4.47, 0.514, 18.995], [6.489, 2.786, 17.754], [9.519, 8.196, 16.681], [4.415, 8.041, 21.355], [9.661, 1.674, 21.646], [2.451, 7.801, 15.446], [6.232, 2.718, 13.372], [2.694, 5.072, 17.404], [6.197, 6.879, 19.526], [7.912, 0.264, 21.164], [3.371, 9.267, 16.266], [6.162, 5.55, 23.121], [6.268, 1.55, 19.475], [6.257, 1.632, 15.955], [1.238, 2.419, 13.886], [0.911, 0.266, 21.16], [0.582, 0.866, 15.091], [9.666, 8.362, 23.17], [1.052, 10.566, 19.011], [4.416, 9.51, 22.744], [0.911, 2.789, 21.352], [9.776, 2.576, 17.762], [6.271, 9.556, 19.433], [10.29, 9.582, 15.602], [8.365, 4.013, 17.913], [6.164, 6.924, 21.647], [4.413, 2.791, 21.354], [9.662, 6.925, 21.645], [6.163, 0.3, 23.122], [2.664, 0.303, 23.112], [4.448, 2.254, 17.864], [2.661, 3.112, 23.168], [4.121, 7.251, 13.168], [6.14, 8.236, 17.97], [10.006, 2.594, 15.76], [9.663, 3.112, 23.171], [9.579, 6.426, 19.501], [7.612, 9.875, 14.455], [10.279, 4.137, 14.126], [9.198, 6.66, 15.393], [6.424, 10.331, 15.748], [4.316, 5.729, 18.788], [5.123, 10.058, 17.243], [7.663, 9.332, 17.068], [1.921, 6.259, 16.159], [1.525, 5.188, 14.747], [6.421, 7.231, 14.381], [2.622, 1.405, 19.535], [2.433, 6.038, 12.866], [5.51, 2.979, 14.991], [0.566, 6.918, 17.332], [2.572, 2.83, 17.051], [2.461, 0.412, 15.56], [9.83, 9.399, 18.594], [3.671, 4.044, 12.477], [6.261, 4.634, 11.701], [2.993, 2.601, 13.474]]}, "run_times": ["melt and quench of 2 cells with the learned potential PET-MAD, 64 runs (164 atoms): 1,965 to 5,488 s each on 4 vCPUs (AMD EPYC, Intel Xeon).", "r²SCAN relaxation, 127 runs (164 atoms): 103 to 983 s each on 16 vCPUs (AMD EPYC, Intel Xeon).", "HSE06 single point, 4 runs (164 atoms): 441 to 606 s each on 16 vCPUs (AMD EPYC)."]}